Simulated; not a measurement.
{"formula": "Ba2Co12Si7", "space_group": "P-6", "property": "plasma frequency and Fermi velocity", "method": {"name": "r²SCAN", "program": "The DFT code and BoltzTraP2 26.3.1", "known_error": "In our tests on 28 metals, its plasma frequencies missed the measured ones by 13% in the median and were mostly too high, most of all in the magnets Fe and FeSn, at 1.7 and 2.6 times the measured."}, "notes": ["BoltzTraP2 interpolated the bands from 612 irreducible k-points. The sums over the Fermi surface are at 300 K, without spin–orbit coupling. The plasma frequency is Drude's, unscreened. All electrons are taken to have one mean free path λ, which isn't calculated. Correlations that make electrons heavier are left out.", "These are the figures of the magnetic order that is given, and can change much with that order.", "The remaining notes are on the crystal's structure and ground state.", "r²SCAN puts the magnetic metals Cr, Fe and Co too low in energy beside many of their compounds, so one that has been made can seem unstable, most of all where that element is among its competing phases.", "r²SCAN can give a metal moments that are too large, or that the real one lacks, and can choose the wrong order."], "values": {"plasma_frequency_eV": 1.83, "rms_fermi_velocity_1e5_m_per_s": 1.62, "resistivity_times_mean_free_path_1e-16_ohm_m2": 26.8, "lowest_plasma_frequency_eV": 1.45, "highest_plasma_frequency_eV": 2.41, "resistivity_times_mean_free_path_along_best_axis_1e-16_ohm_m2": 16.4, "resistivity_times_mean_free_path_along_worst_axis_1e-16_ohm_m2": 39.3, "spin_polarisation_of_current_percent": 51}, "structure": {"cell": {"a": 9.294, "c": 3.785}, "sites": [["Ba", "1a", 0, 0, 0], ["Ba", "1d", "1/3", "2/3", 0.5], ["Co", "3j", 0.1074, 0.3874, 0], ["Co", "3j", 0.3974, 0.1914, 0], ["Co", "3k", 0.0367, 0.7518, 0.5], ["Co", "3k", 0.5746, 0.139, 0.5], ["Si", "1e", "2/3", "1/3", 0], ["Si", "3j", 0.0355, 0.6102, 0], ["Si", "3k", 0.2867, 0.0368, 0.5]], "relaxed_in": "r²SCAN", "starting_structure": "a guess, made by putting other elements into a known structure and scaling its cell"}, "ground_state": {"method": "r²SCAN", "program": "dft", "energy_above_hull_meV_per_atom": 207, "magnetic_order": "ferromagnetic"}, "notes_on_the_results": {"notes": ["The plasma frequency is 1.45 eV in the ab plane and 2.41 along c, with a root mean square of 1.83.", "The resistivity times λ is 39.3 × 10⁻¹⁶ Ω m² in the ab plane and 16.4 along c, with a harmonic mean of 26.8.", "The mean plasma frequency is 1.59 eV for the majority spin and 0.91 eV for the minority spin, which add in squares. In these sums the two spins have 0.36 and 0.29 states per eV and atom, with root-mean-square velocities of 1.89 and 1.21 × 10⁵ m/s. With one relaxation time, the current's spin polarisation is 51%, in favour of the majority spin."]}, "run_times": {"this_property": ["r²SCAN single point with band energies, 11 runs (21 atoms, 378 k-points, spin-polarised): from 59 s (bands at 81 k-points) to 6.5 min (bands at 306 k-points) on 16 vCPUs, summing to 33 min.", "BoltzTraP2, band interpolation and Boltzmann transport, 4 runs (21 atoms, 20 bands): from 5 s (35 irreducible k-points) to 7 s (612 irreducible k-points) on 4 vCPUs (Intel Xeon), summing to 22 s.", "Together these used 8.9 vCPU-hours."]}}